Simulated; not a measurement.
{"material": "amorphous SiO₂/largely crystalline HfO₂ with an oxide layer of 50% In and 50% Na", "family": "dipole layers between amorphous silica and largely crystalline hafnia", "design": {"dopant": "Na", "codopant": "In", "share": 50}, "added_cations_1e14_per_cm2": {"In": 3.63, "Na": 3.63}, "method": "Learned potentials made this structure. NEP89 quenched the two films, and PET-MAD relaxed them, and then, with every mass set to 25 u, melted the middle of the stack at 5000 K, held it at 3200 K for 4.5 ps, cooled it to 1400 K in 9 ps and then to 100 K, and relaxed it. r²SCAN at 500 eV (PAW, Γ point, dipole correction) then relaxed it for up to 12 steps, towards 0.12 eV/Å. Atoms tagged 0 stayed where the potentials put them, and those tagged 2 moved as one body. The undoped stacks' and crystalline oxides' values were calculated beforehand in the DFT code, with the same PAW files. A threshold shift is the vacuum step of a blank, which is the same stack with a layer of HfO₂, less this stack's.", "check_against_measurements": "This method missed its check: for six elements, differences between mean shifts were 0.32 V off, where 0.25 was allowed and predicting no change gives 0.44. That supports a large change's direction, and not its size. The other quantities are unchecked. No measured shift was compared for In. No measured shift was compared for Na.", "limits": "There is no silicon channel, gate metal or fixed charge, and the layer was put at the interface by hand. The potentials have no explicit long-range electrostatics. PET-MAD's energies favour large dipoles more than r²SCAN's do, so it probably exaggerates differences between layers. The slab's free faces can set its gap. The melt's height is fixed by an assumed volume for each oxide, which the added thickness mostly repeats.", "note": "This is one small glass. Its step scatters from glass to glass by 0.6 to 1.2 V, depending on the layer, so only the mean of many is a prediction. A state's shares are as the DFT code divides it among the atoms, and another division would give other shares.", "zero_of_the_shifts": "The blank only adds HfO₂ to HfO₂, which should shift nothing, yet its vacuum step lies 0.26 ± 0.05 V from that of the stack with no layer, for an unknown cause. So the zero of these shifts is unsure by about that much, and those from the blank were mostly more negative than the measured ones.", "threshold_shift_of_all_cells_V": {"mean": -0.918, "standard_error": 0.085, "cells": 128, "mean_from_the_stack_with_no_layer": -0.653}, "r2SCAN": {"vacuum_step_hafnia_less_silica_eV": -0.509, "slab_gap_eV": 3.162, "highest_filled_state_shares": {"Si": 0.0, "O": 0.95, "Hf": 0.05, "Na": 0.0, "In": 0.0}, "lowest_empty_state_shares": {"Si": 0.03, "O": 0.55, "Hf": 0.07, "Na": 0.02, "In": 0.33}, "threshold_shift_V": -1.512, "largest_force_left_eV_per_angstrom": 0.035, "dopants": {"In": {"effective_coordination_number": 4.33, "oxygen_bond_angstrom": 2.094, "share_of_its_oxygens_on_Si": 0.31, "share_of_its_oxygens_on_Hf": 0.75}, "Na": {"effective_coordination_number": 3.98, "oxygen_bond_angstrom": 2.382, "share_of_its_oxygens_on_Si": 0.33, "share_of_its_oxygens_on_Hf": 0.67}}, "Si_O_Si_bridges": 46, "oxygens_on_one_Si": 5, "O_O_bonds": 0}, "structure_from_the_learned_potentials": {"cell_angstrom": [10.5, 10.5, 28.0], "elements": "Si O O Si O O Si O O O O O O O O O O O Si Si O Si O O O O Si Si O O Si O O Si Si O Si O Si Si O O O O Si Si O O O O O O O Si Si O O O Si Si Si O O Si O O O Si O O O Si O Hf Hf O Hf O O O Hf O O Hf O O O O O O Hf Hf Hf O O O O Hf O Hf Hf O O Hf Hf O O Hf O Hf Hf O Hf O Hf O Hf O O O O O Hf O O Hf O O O Hf O O O O O O O O O O O Hf O Hf O O Na O In O O Na In In In O O O Na Na", "tags": "1101100101110010011011110110010001000101000001111001001000110110100010101112221221122122211212112222111212211222211211112211221211212112212211121111111111111111", "positions_angstrom": [[4.333, 10.018, 11.32], [3.391, 6.615, 9.585], [6.627, 9.704, 5.157], [9.597, 1.939, 11.647], [7.815, 6.159, 12.234], [6.718, 4.893, 7.351], [4.509, 2.993, 8.064], [5.879, 2.942, 8.934], [7.6, 8.615, 7.449], [0.444, 1.052, 11.95], [5.617, 6.218, 10.973], [7.13, 9.709, 9.821], [5.556, 5.339, 5.014], [1.045, 4.351, 5.674], [4.325, 10.098, 9.688], [8.348, 3.036, 8.014], [1.243, 9.675, 5.288], [7.521, 4.638, 9.989], [0.87, 6.427, 10.921], [0.204, 8.68, 6.064], [4.186, 8.366, 11.437], [8.37, 9.818, 10.848], [3.007, 0.376, 11.752], [1.045, 7.642, 9.847], [4.457, 6.346, 7.133], [8.184, 8.766, 12.097], [4.637, 7.335, 10.282], [7.862, 9.688, 6.234], [9.864, 2.401, 5.977], [0.705, 4.99, 10.084], [4.021, 10.445, 8.174], [7.293, 3.114, 5.566], [2.915, 6.08, 5.04], [0.762, 3.394, 9.64], [3.371, 5.82, 8.196], [4.822, 3.277, 6.484], [7.117, 3.914, 8.594], [9.639, 9.43, 9.978], [1.555, 5.878, 5.93], [7.228, 6.05, 10.713], [3.652, 4.265, 8.613], [3.831, 10.454, 5.053], [1.917, 5.953, 7.511], [3.85, 1.557, 8.263], [6.113, 4.17, 6.012], [1.72, 0.927, 10.934], [5.489, 7.89, 9.027], [9.014, 2.871, 12.789], [3.872, 3.056, 15.13], [1.891, 1.73, 5.906], [5.171, 9.845, 7.192], [1.927, 2.448, 10.336], [8.015, 0.734, 6.722], [0.844, 2.901, 6.411], [8.876, 7.288, 12.917], [9.223, 9.119, 5.556], [2.683, 10.059, 7.338], [0.941, 3.118, 8.024], [0.532, 9.065, 9.274], [7.019, 8.372, 8.918], [2.395, 0.167, 5.851], [1.984, 6.147, 12.051], [10.171, 7.068, 11.897], [8.362, 2.306, 6.543], [1.454, 10.336, 9.735], [4.749, 7.971, 5.134], [0.517, 7.113, 5.673], [4.431, 6.442, 5.519], [7.823, 7.172, 9.704], [0.293, 8.938, 7.671], [9.893, 2.744, 10.258], [5.069, 9.499, 5.593], [10.156, 7.226, 19.399], [6.065, 1.971, 18.811], [8.153, 1.408, 16.295], [3.66, 9.052, 21.167], [4.778, 7.303, 21.456], [6.143, 0.3, 22.928], [2.216, 7.398, 18.826], [3.659, 5.557, 21.167], [4.775, 0.302, 21.453], [7.969, 3.595, 15.918], [6.326, 4.247, 13.852], [7.441, 9.046, 22.556], [3.66, 2.054, 21.165], [10.163, 4.017, 19.345], [8.911, 5.549, 21.168], [6.187, 2.046, 20.97], [8.585, 0.296, 22.978], [10.352, 5.746, 17.182], [1.407, 6.155, 13.987], [2.193, 9.05, 22.56], [0.617, 2.21, 18.661], [3.336, 3.804, 22.98], [1.01, 7.89, 15.045], [4.886, 3.724, 19.355], [8.585, 3.795, 22.977], [4.775, 3.805, 21.453], [8.59, 7.298, 22.984], [7.438, 2.046, 22.554], [5.573, 3.811, 15.678], [2.162, 9.719, 17.834], [5.23, 8.368, 14.114], [2.19, 2.053, 22.555], [3.895, 8.89, 18.652], [0.894, 3.803, 22.929], [8.912, 9.046, 21.167], [0.989, 10.243, 16.052], [4.56, 8.687, 16.872], [10.029, 7.298, 21.459], [10.025, 3.798, 21.454], [0.941, 9.041, 20.976], [7.44, 5.547, 22.556], [1.883, 3.947, 18.123], [0.647, 8.92, 18.885], [3.342, 7.305, 22.986], [8.789, 4.408, 17.729], [7.295, 3.669, 18.798], [6.952, 0.765, 14.785], [4.794, 0.205, 19.253], [6.189, 9.044, 20.972], [6.148, 7.298, 22.93], [3.644, 8.296, 15.174], [2.661, 10.033, 14.976], [6.144, 3.801, 22.928], [2.19, 5.553, 22.559], [9.769, 0.542, 15.49], [0.937, 2.046, 20.972], [10.132, 8.955, 17.157], [1.07, 5.71, 18.848], [6.188, 5.548, 20.971], [9.604, 2.471, 17.465], [0.938, 5.547, 20.974], [7.523, 0.718, 18.07], [1.531, 1.551, 16.919], [3.336, 0.304, 22.978], [8.91, 2.045, 21.164], [7.646, 6.074, 17.84], [0.899, 7.297, 22.935], [0.894, 0.302, 22.929], [10.457, 0.334, 19.312], [5.926, 5.436, 18.729], [4.98, 7.266, 19.308], [10.026, 0.297, 21.454], [3.246, 6.417, 14.633], [5.596, 0.029, 12.145], [5.045, 6.132, 13.228], [1.061, 4.418, 14.758], [8.382, 4.371, 13.961], [5.816, 2.215, 16.853], [8.373, 8.085, 14.342], [7.502, 9.12, 19.054], [6.821, 9.556, 13.698], [2.147, 3.41, 16.098], [9.635, 7.34, 15.95], [8.396, 0.833, 11.415], [9.575, 6.065, 14.072], [5.143, 5.233, 16.916], [6.511, 2.087, 12.595], [4.474, 0.85, 15.586]]}, "structure_after_r2SCAN": {"cell_angstrom": [10.5, 10.5, 28.0], "elements": "Si O O Si O O Si O O O O O O O O O O O Si Si O Si O O O O Si Si O O Si O O Si Si O Si O Si Si O O O O Si Si O O O O O O O Si Si O O O Si Si Si O O Si O O O Si O O O Si O Hf Hf O Hf O O O Hf O O Hf O O O O O O Hf Hf Hf O O O O Hf O Hf Hf O O Hf Hf O O Hf O Hf Hf O Hf O Hf O Hf O O O O O Hf O O Hf O O O Hf O O O O O O O O O O O Hf O Hf O O Na O In O O Na In In In O O O Na Na", "tags": "1101100101110010011011110110010001000101000001111001001000110110100010101112221221122122211212112222111212211222211211112211221211212112212211121111111111111111", "positions_angstrom": [[4.366, 9.989, 11.309], [3.405, 6.589, 9.59], [6.627, 9.704, 5.157], [9.662, 1.84, 11.616], [7.814, 6.092, 12.221], [6.718, 4.893, 7.351], [4.509, 2.993, 8.064], [5.88, 2.942, 8.927], [7.6, 8.615, 7.449], [0.507, 0.966, 11.911], [5.636, 6.206, 10.952], [7.167, 9.665, 9.824], [5.556, 5.339, 5.014], [1.045, 4.351, 5.674], [4.377, 10.102, 9.675], [8.348, 3.036, 8.014], [1.243, 9.675, 5.288], [7.537, 4.61, 9.988], [0.879, 6.39, 10.858], [0.204, 8.68, 6.064], [4.143, 8.35, 11.4], [8.415, 9.744, 10.84], [3.069, 0.384, 11.73], [1.113, 7.613, 9.799], [4.457, 6.346, 7.133], [8.239, 8.684, 12.076], [4.644, 7.318, 10.277], [7.862, 9.688, 6.234], [9.864, 2.401, 5.977], [0.722, 4.952, 10.034], [4.021, 10.445, 8.174], [7.293, 3.114, 5.566], [2.915, 6.08, 5.04], [0.785, 3.358, 9.635], [3.371, 5.82, 8.196], [4.822, 3.277, 6.484], [7.117, 3.914, 8.594], [9.687, 9.381, 9.972], [1.555, 5.878, 5.93], [7.244, 6.024, 10.699], [3.652, 4.265, 8.613], [3.831, 10.454, 5.053], [1.917, 5.953, 7.511], [3.85, 1.557, 8.263], [6.113, 4.17, 6.012], [1.782, 0.898, 10.904], [5.489, 7.879, 9.018], [9.123, 2.735, 12.79], [4.0, 2.79, 14.943], [1.891, 1.73, 5.906], [5.171, 9.845, 7.192], [1.964, 2.424, 10.317], [8.015, 0.734, 6.722], [0.844, 2.901, 6.411], [8.956, 7.15, 12.858], [9.223, 9.119, 5.556], [2.683, 10.059, 7.338], [0.941, 3.118, 8.024], [0.577, 9.038, 9.266], [7.021, 8.344, 8.912], [2.395, 0.167, 5.851], [1.964, 6.098, 12.009], [10.114, 7.012, 11.702], [8.362, 2.306, 6.543], [1.514, 10.302, 9.709], [4.749, 7.971, 5.134], [0.517, 7.113, 5.673], [4.431, 6.442, 5.519], [7.827, 7.133, 9.672], [0.293, 8.938, 7.671], [9.93, 2.678, 10.242], [5.069, 9.499, 5.593], [10.354, 6.888, 19.223], [6.212, 1.65, 18.647], [8.36, 1.139, 16.142], [3.852, 8.719, 21.001], [4.969, 6.971, 21.29], [6.334, -0.032, 22.762], [2.41, 7.063, 18.662], [3.85, 5.225, 21.002], [4.967, -0.03, 21.288], [8.103, 3.337, 15.816], [6.466, 4.043, 13.765], [7.632, 8.714, 22.391], [3.852, 1.722, 21.0], [10.356, 3.701, 19.184], [9.102, 5.217, 21.002], [6.378, 1.714, 20.804], [8.776, -0.036, 22.813], [10.545, 5.426, 17.002], [1.571, 5.868, 13.956], [2.384, 8.718, 22.395], [0.8, 1.89, 18.502], [3.528, 3.472, 22.814], [1.204, 7.603, 15.014], [5.06, 3.404, 19.193], [8.776, 3.462, 22.812], [4.966, 3.473, 21.288], [8.781, 6.966, 22.819], [7.629, 1.713, 22.388], [5.679, 3.538, 15.562], [2.338, 9.356, 17.646], [5.342, 8.082, 13.978], [2.381, 1.72, 22.39], [4.074, 8.562, 18.499], [1.085, 3.47, 22.764], [9.103, 8.714, 21.001], [1.155, 9.914, 15.89], [4.773, 8.393, 16.729], [10.22, 6.966, 21.293], [10.216, 3.465, 21.289], [1.132, 8.709, 20.811], [7.632, 5.215, 22.391], [2.063, 3.624, 17.947], [0.827, 8.594, 18.73], [3.533, 6.972, 22.821], [8.96, 4.105, 17.611], [7.474, 3.357, 18.655], [7.086, 0.572, 14.662], [4.972, -0.115, 19.09], [6.38, 8.712, 20.807], [6.34, 6.966, 22.764], [3.781, 7.996, 15.081], [2.828, 9.733, 14.808], [6.335, 3.469, 22.762], [2.381, 5.221, 22.394], [9.947, 0.245, 15.326], [1.128, 1.714, 20.806], [10.258, 8.69, 17.038], [1.271, 5.383, 18.688], [6.379, 5.216, 20.806], [9.806, 2.188, 17.283], [1.129, 5.214, 20.808], [7.694, 0.43, 17.88], [1.716, 1.21, 16.776], [3.527, -0.028, 22.812], [9.101, 1.713, 20.998], [7.829, 5.791, 17.698], [1.09, 6.965, 22.769], [1.086, -0.03, 22.763], [10.661, 0.014, 19.146], [6.106, 5.123, 18.587], [5.167, 6.943, 19.143], [10.217, -0.036, 21.289], [3.419, 6.085, 14.552], [5.64, -0.082, 12.156], [5.253, 5.878, 13.196], [1.163, 4.081, 14.573], [8.505, 4.232, 13.935], [5.911, 1.942, 16.72], [8.492, 7.884, 14.303], [7.655, 8.775, 18.821], [6.886, 9.345, 13.648], [2.256, 3.075, 15.918], [9.764, 7.06, 15.882], [8.448, 0.76, 11.384], [9.744, 5.896, 13.903], [5.276, 4.959, 16.796], [6.653, 1.911, 12.6], [4.613, 0.597, 15.359]]}, "run_times": ["melt and quench of 2 cells with the learned potential PET-MAD, 64 runs (160 atoms): 1,886 to 6,805 s each on 4 vCPUs (AMD EPYC, Intel Xeon).", "r²SCAN relaxation, 128 runs (160 atoms): 115 to 591 s each on 16 vCPUs (AMD EPYC, Intel Xeon).", "HSE06 single point, 4 runs (160 atoms): 429 to 851 s each on 16 vCPUs (AMD EPYC, Intel Xeon)."]}